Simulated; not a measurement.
{"formula": "Bi2MnTe4", "space_group": "R-3m", "property": "relaxed structure and formation energy", "method": {"name": "r²SCAN+rVV10", "program": "dft", "known_error": "On layered crystals in our tests, it missed measured formation enthalpies by 0.08 eV per atom and volumes by 1.9% on average. Its competing phases and elements may have used any of our builds. Put on one zero, their energies agreed within 0.13 meV per atom in nine of ten, but about one magnetic run in fifty ended in another state."}, "notes": ["The values with spin–orbit coupling rest on a further run, with no atom moved and the spins started along c. All the others leave it out. In our tests on four compounds of Pb, formation energies lay 0.12 eV per atom below measured enthalpies on average without the coupling, and 0.03 below with it.", "The hull is built from a list of measured and predicted phases of these elements, in the same method. Most of those were relaxed by a learned potential and then loosely by DFT, which in a few left the potential's cell as it was.", "In our tests the cohesive energies of 22 transition metals missed by 0.4 eV per atom on average, and a compound carries its elements' errors in proportion.", "Without spin–orbit coupling, which lowers free atoms of Tl, Pb, Bi and Po, the cohesive energy is too high.", "A label such as Te1 counts that element's sites, in the structure's order.", "Its gap is called direct or indirect in the zone of the magnetic cell, which is twice as large as the crystal's primitive cell and folds its bands.", "Without spin–orbit coupling, the gap in r²SCAN+rVV10 of a compound of Pb, Bi or Po can be far wider than the real one, as it is in PbTe and Bi₂Te₃.", "With spin–orbit coupling a gap in r²SCAN+rVV10 is usually too narrow, so it needn't be nearer the real one than the gap without.", "r²SCAN+rVV10 can choose the wrong magnetic order, or give one to a crystal that really has none."], "structure": {"cell": {"a": 4.314, "c": 41.632}, "sites": [["Bi", "6c", 0, 0, 0.4218], ["Mn", "3a", 0, 0, 0], ["Te", "6c", 0, 0, 0.1301], ["Te", "6c", 0, 0, 0.2962]], "relaxed_in": "r²SCAN+rVV10", "before_relaxation": {"source": "a measured one from the Crystallography Open Database", "space_group": "R-3m", "cell": {"a": 4.334, "c": 40.91}, "sites": [["Bi", "6c", 0, 0, 0.4249], ["Mn", "3a", 0, 0, 0], ["Te", "6c", 0, 0, 0.1333], ["Te", "6c", 0, 0, 0.2944]]}}, "values": {"formation_energy_eV_per_atom": -0.341, "energy_above_hull_meV_per_atom": 12, "cohesive_energy_eV_per_atom": 2.99, "band_gap_eV": 0.91, "gap_is_direct": false, "least_direct_gap_eV": 1.02, "density_g_per_cm3": 7.3, "volume_Å3_per_atom": 31.95, "magnetic_order": "antiferromagnetic", "kind_of_order_is_decided_in_this_method": true, "net_moment_μB_per_formula_unit": 0.0, "formation_energy_with_spin_orbit_eV_per_atom": -0.285, "band_gap_with_spin_orbit_eV": 0.0, "dimensions_of_bonding": 2, "is_polar": false, "nearest_neighbours_Å": {"Mn–Te": 2.93, "Bi–Te": 3.03}, "neighbours": {"Bi": "6 Te (3 at 3.03 and 3 at 3.28 Å) [BiTe₆ octahedron, angles 82 to 93°]", "Mn": "6 Te at 2.93 Å [MnTe₆ octahedron, angles 85 to 95°]", "Te1": "3 Bi at 3.03 Å", "Te2": "3 Mn at 2.93 Å and 3 Bi at 3.28 Å"}, "lowest_mixture_of_other_formulas": [{"formula": "Bi2Te3", "space_group": "R-3m", "share_of_atoms": 0.714, "formation_energy_eV_per_atom": -0.268, "structure_is_from": "the Materials Project"}, {"formula": "MnTe", "space_group": "P4/nmm", "share_of_atoms": 0.286, "formation_energy_eV_per_atom": -0.568, "structure_is_from": "our own calculations"}], "energy_above_that_mixture_meV_per_atom": 12}, "measured": ["Measured at an unlisted temperature: a = 4.334 Å and c = 40.910 Å (Lee et al., CrystEngComm, 2013; COD 7210230). The relaxed volume is 0.8% larger. In the measured cell, the relaxed fractional coordinates put every atom within 0.14 Å of its measured place.", "The measured band gap is about 0.17 eV, corrected for band filling with calculated masses, at 30 K, by infrared spectroscopy, on a single crystal, taken here to be of the form with space group R-3m (Xu et al., arXiv:2009.09261, 2020).", "The measured magnetic order is antiferromagnetic, in an A-type pattern, by neutron diffraction, on a powder, at low temperature (quoted by Yan et al., arXiv:1908.02332, 2019).", "The measured Néel temperature is 24.5 K, from the magnetic susceptibility, on a single crystal (Jiao et al., arXiv:2002.07390, 2020).", "The measured direction of the moments is along c, from the anisotropic magnetic susceptibility, on a single crystal (Jiao et al., arXiv:2002.07390, 2020).", "The measured top of the magnon band is about 3.5 meV, at 7.8 K, by inelastic neutron scattering, on a powder (Yan et al., arXiv:1908.02332, 2019).", "A measured gap includes the effects of vibrations and of spin–orbit coupling, which usually narrow it, and an optical one is lower again by the exciton's binding. Where the gap is indirect, a value that isn't said to be direct or indirect may be the lowest direct gap.", "A real order can be non-collinear, or repeat over a longer distance than any of the few arrangements that are calculated.", "Measured: band gap 0.17 eV (single crystal, 30 K, infrared interband onset).", "Measured: volume 31.69 Å³/atom (diffraction)."], "notes_on_the_results": {"notes": ["DFT reaches this structure both by itself and after a learned potential has taken the relaxation's first steps. No distortion of lower symmetry was looked for, except any that an order of spins or orbitals brings, so the crystal may be unstable against one.", "Through its 6 Te, Bi shares edges with 6 Bi and 3 Mn, and corners with 3 Mn. Through its 6 Te, Mn shares edges with 6 Bi and 6 Mn, and corners with 6 Bi.", "The strongest bonds, judged by their lengths, form layers, and the shortest contact between those is Te–Te at 3.93 Å.", "The formation energy is relative to rhombohedral Bi, antiferromagnetic δ-Mn (lower in r²SCAN+rVV10 than its usual form) and trigonal Te.", "The MnTe in the mixture lies 12 meV per atom below its usual form, which is in space group P6_3/mmc (COD 1537607).", "Another structure of this formula, one built by analogy with a form of Bi₂MnSe₄, in space group C2/m, lies 13 meV per atom above the crystal.", "The relaxed crystal is itself among the listed phases, one from the Materials Project, and the Materials Project or the COD lists a sample in its space group.", "With spin–orbit coupling any gap is at most 0.03 eV."]}, "run_times": {"relaxation_and_ground_state": ["r²SCAN+rVV10 single point, 9 runs (spin-polarised): from 6 s (14 atoms, 49 k-points, light settings) to 30 s (7 atoms, 200 k-points) on 4 vCPUs, summing to 2.2 min.", "r²SCAN+rVV10 single point, 2 runs (spin-polarised, light settings): 7 s (14 atoms, 50 k-points) and 45 s (28 atoms, 32 k-points) on 16 vCPUs.", "r²SCAN+rVV10 relaxation, 5 runs (7 atoms, spin-polarised): from 9 s (49 k-points, 5 steps) to 48 s (200 k-points, 5 steps) on 4 vCPUs, summing to 2.5 min.", "r²SCAN+rVV10 relaxation (14 atoms, 100 k-points, spin-polarised, 4 steps): 15 s on 16 vCPUs (Intel Xeon).", "r²SCAN+rVV10 single point with band energies, 3 runs (14 atoms, 100 k-points, spin-polarised): from 29 s (bands at 32 k-points) to 57 s (bands at 18 k-points) on 4 vCPUs, summing to 2.1 min.", "r²SCAN+rVV10 single point with band energies (14 atoms, 49 k-points, bands at 9 k-points, spin-polarised): 7 s on 16 vCPUs (AMD EPYC).", "r²SCAN+rVV10+SOC single point with band energies (14 atoms, 49 k-points, bands at 9 k-points): 8.5 min on 4 vCPUs (Intel Xeon 6975P-C).", "Together these used 81 vCPU-minutes."]}}